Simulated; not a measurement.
{"formula": "CuMnTe4", "space_group": "P2/m", "property": "plasma frequency and Fermi velocity", "method": {"name": "r²SCAN+rVV10", "program": "The DFT code and BoltzTraP2 26.3.1", "known_error": "In our tests on 28 metals, its plasma frequencies missed the measured ones by 13% in the median and were mostly too high, most of all in the magnets Fe and FeSn, at 1.7 and 2.6 times the measured."}, "notes": ["BoltzTraP2 interpolated the bands from 981 irreducible k-points. The sums over the Fermi surface are at 300 K, without spin–orbit coupling. The plasma frequency is Drude's, unscreened. All electrons are taken to have one mean free path λ, which isn't calculated. Correlations that make electrons heavier are left out.", "These are the figures of the magnetic order that is given, and can change much with that order.", "The remaining notes are on the crystal's structure and ground state.", "r²SCAN+rVV10 can give a metal moments that are too large, or that the real one lacks, and can choose the wrong order."], "caution": "The crystal's structure or ground state is in some doubt; see the notes after the results.", "structure": {"cell": {"a": 5.572, "b": 3.956, "c": 7.104, "beta": 91.07}, "sites": [["Cu", "1a", 0, 0, 0], ["Mn", "1f", 0, 0.5, 0.5], ["Te", "2m", 0.3053, 0, 0.3672], ["Te", "2n", 0.2185, 0.5, 0.8475]], "relaxed_in": "r²SCAN+rVV10", "starting_structure": "a calculated one from the Alexandria database"}, "values": {"plasma_frequency_eV": 3.5, "rms_fermi_velocity_1e5_m_per_s": 5.12, "resistivity_times_mean_free_path_1e-16_ohm_m2": 22.8, "lowest_plasma_frequency_eV": 3.11, "highest_plasma_frequency_eV": 3.71, "resistivity_times_mean_free_path_along_best_axis_1e-16_ohm_m2": 20.4, "resistivity_times_mean_free_path_along_worst_axis_1e-16_ohm_m2": 26.2, "spin_polarisation_of_current_percent": 63}, "ground_state": {"method": "r²SCAN+rVV10", "program": "dft", "energy_above_hull_meV_per_atom": 38, "magnetic_order": "ferromagnetic", "kind_of_order_is_decided_in_this_method": false}, "notes_on_the_results": {"notes": ["The plasma frequency is 3.71 eV at 15° from a, 3.64 along b and 3.11 at 15° from the normal to the ab plane, with a root mean square of 3.50.", "The resistivity times λ is 20.4 × 10⁻¹⁶ Ω m² at 21° from a, 22.5 along b and 26.2 at 16° from [101], with a harmonic mean of 22.8.", "The mean plasma frequency is 3.15 eV for the majority spin and 1.51 eV for the minority spin, which add in squares. In these sums the two spins have 0.28 and 0.18 states per eV and atom, with root-mean-square velocities of 5.92 and 3.53 × 10⁵ m/s. With one relaxation time, the current's spin polarisation is 63%, in favour of the majority spin.", "The remaining notes are on the crystal's structure and ground state.", "Another structure of this formula, one built by analogy with a form of CuMnSe₄, in space group P2_1/c, lies 17 meV per atom below the crystal.", "The magnetic order is undecided, since the lowest states are too close to rank with confidence."]}, "run_times": {"this_property": ["r²SCAN+rVV10 single point with band energies, 6 runs (6 atoms, 640 k-points, spin-polarised): from 15 s (bands at 140 k-points) to 27 s (bands at 320 k-points) on 16 vCPUs (AMD EPYC), summing to 2.3 min.", "BoltzTraP2, band interpolation and Boltzmann transport, 3 runs (6 atoms, 10 bands): from 8 s (140 irreducible k-points) to 12 s (981 irreducible k-points) on 4 vCPUs (Intel Xeon), summing to 29 s.", "Together these used 38 vCPU-minutes."]}}